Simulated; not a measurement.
{"formula": "Ca2CrNbO6", "space_group": "Fm-3m", "property": "magnetic ground state among collinear orders", "method": {"name": "r²SCAN+U (U = 1 eV on Cr)", "program": "dft", "known_error": "On oxides and halides with a U in our tests, it told rightly whether a magnet has a net moment or is an antiferromagnet in 158 of 184, missed measured ordered moments by 0.3 μB on average, and gave an order to 10 of 11 that really have none. Its competing phases and elements may have used any of our builds. Put on one zero, their energies agreed within 0.13 meV per atom in nine of ten, but about one magnetic run in fifty ended in another state."}, "notes": ["The moments are spins alone, and a site's is that within a sphere whose radius is about 0.4 of its atom's shortest bond.", "In our tests on oxides, the gap in r²SCAN with a U missed measured ones by 0.5 eV on average, and was about as often too wide as too narrow."], "caution": "Some of these results are doubtful; see the notes after them.", "structure": {"cell": {"a": 7.784}, "sites": [["Ca", "8c", 0.25, 0.25, 0.25], ["Cr", "4a", 0, 0, 0], ["Nb", "4b", 0.5, 0.5, 0.5], ["O", "24e", 0.2486, 0, 0]], "relaxed_in": "r²SCAN+U (U = 1 eV on Cr)", "starting_structure": "a calculated one from the Alexandria database"}, "values": {"magnetic_order": "antiferromagnetic", "kind_of_order_is_decided_in_this_method": true, "net_moment_μB_per_formula_unit": 0.0, "site_moments_μB": {"Cr": [2.3, -2.3]}, "list_of_orders": [{"order": "the ground state's order (spins opposed in 2/3 of the Cr–Cr pairs at 5.51 Å)", "energy_meV_per_magnetic_atom": -37}, {"order": "spins opposed in half of the Cr–Cr pairs at 5.51 Å", "energy_meV_per_magnetic_atom": -30}, {"order": "parallel spins", "energy_meV_per_magnetic_atom": 0}, {"order": "no moments", "energy_meV_per_magnetic_atom": 2620}]}, "ground_state": {"method": "r²SCAN+U", "program": "dft", "energy_above_hull_meV_per_atom": 82}, "notes_on_the_results": {"notes": ["By their coarse meshes of k-points, the list's energies can be several meV off.", "The crystal lies 82 meV per atom above another structure of this formula, one from our own calculations in space group P2_1/c.", "Spins are opposed in 2/3 of the Cr–Cr pairs at 5.50 Å and in none at 7.78 Å. The spins form alternating (100) layers, 3.9 Å apart.", "This is the lowest state found from four collinear starts. The list's distances and energies, per Cr, are from rougher runs with fewer k-points, on the structure relaxed from parallel spins. With the two compared states relaxed and with the full k-points, this state lies 37 meV per Cr below parallel spins. In the list, the state at +2620 is a metal."]}}